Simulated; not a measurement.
{"formula": "Yb2MnS4", "space_group": "Fd-3m", "property": "orbital make-up of the electronic states", "method": {"name": "r²SCAN, with Löwdin's projections of the states", "program": "our DFT code", "known_error": "In our tests on 61 crystals, our DFT code and VASP agreed within 0.05 eV on a centre and 1 point on a share nine times in ten, but another choice of orbitals often changes a share by 10 to 60% of itself, and typically moves a centre by 0.1 eV, or by 0.3 for an early metal's d and 0.7 for a metal's p."}, "notes": ["Our DFT code projects the states on free atoms' orbitals, made orthogonal by Löwdin's method, and our own script averages over energy, so counts and shares are approximate.", "A shell's centre is the mean energy of the middle 80% of its filled states, over all its element's atoms, and its marks are the means around their 10% and 90% points. Its count includes its share of the bonds, so a formally empty shell has one too.", "Energies are from the Fermi level, and states are counted down to −12 eV, or −17 for Yb 5d and S 3p. A shell may have gaps between its marks, so its centre is a mean and needn't be a level. Weight in a distant band can pull a mark far out, and the centre too.", "Densities of states are of both spins, and are converged to about 5%, except beside narrow peaks and in dips. Those at the Fermi level are averaged over about 0.1 eV, so beside a steep edge they take in its tail.", "The rest of the states lies in shells that aren't named, such as most elements' outer s, or in no orbital, as between the atoms. Most metals' empty p shells aren't projected on, so their neighbours' counts and shares take in part of that weight.", "The d shell of Yb is wide enough to take in part of the neighbours' states, so its weight in the filled states and at the Fermi level can be too high.", "These states are calculated without spin–orbit coupling, which would split Yb 4f.", "The remaining notes are on the crystal's structure and ground state.", "r²SCAN binds trivalent Yb too weakly, by about 0.6 eV for each Yb atom beyond its usual error, and divalent YbCl₂ by 0.4, in our tests against measurement. It also puts Yb's filled 4f levels too high, which narrows the gap of a compound of divalent Yb or closes it.", "r²SCAN can give a metal moments that are too large, or that the real one lacks, and can choose the wrong order."], "caution": "The crystal's structure or ground state is in some doubt; see the notes after the results.", "values": {"filled_shells": {"Yb 5d": {"electrons_per_atom": 1.9, "centre_eV": null, "lower_mark_eV": null, "upper_mark_eV": -1.2}, "Yb 4f": {"electrons_per_atom": 13.3, "centre_eV": -1.55, "lower_mark_eV": -2.3, "upper_mark_eV": -0.8}, "Mn 3d": {"electrons_per_atom": 5.3, "centre_eV": -2.51, "lower_mark_eV": -3.6, "upper_mark_eV": -0.7}, "S 3p": {"electrons_per_atom": 4.8, "centre_eV": -2.11, "lower_mark_eV": -3.7, "upper_mark_eV": -0.6}}, "states_at_the_fermi_level_per_eV_per_atom": 0.73, "mean_states_per_eV_per_atom_in_ranges_from_the_fermi_level": {"−1.5 to 0 eV": 1.63, "−0.3 to 0 eV": 0.48, "0 to 0.3 eV": 0.76, "0 to 1.5 eV": 0.19}, "shares_at_the_fermi_level_percent": {"Yb 4f": 75, "S 3p": 19, "Mn 3d": 3, "Yb 5d": 1, "the rest": 1}, "states_at_the_fermi_level_per_eV_per_atom_of_its_element": {"Yb 5d": 0.033, "Yb 4f": 1.93, "Mn 3d": 0.17, "S 3p": 0.24}}, "structure": {"origin_choice": 2, "cell": {"a": 10.935}, "sites": [["Yb", "16c", 0, 0, 0], ["Mn", "8b", 0.375, 0.375, 0.375], ["S", "32e", 0.2469, 0.2469, 0.2469]], "relaxed_in": "r²SCAN", "starting_structure": "a calculated one from the Materials Project"}, "ground_state": {"method": "r²SCAN", "program": "our DFT code", "energy_above_hull_meV_per_atom": 54, "magnetic_order": "ferrimagnetic"}, "notes_on_the_results": {"notes": ["Part of Yb 5d lies far down, among the s bands, which pull its lower mark down to −11.9 eV, and can pull its centre too, which comes out at −4.57 eV, so neither is given as a value.", "Within 1.5 eV of the Fermi level the density of states, per eV and atom and averaged over about 0.1 eV, is highest (3.99) at the lower end of that range. Within 1.5 eV of the Fermi level it is lowest (0.000) at +1.35 eV.", "The remaining notes are on the crystal's structure and ground state.", "In its magnetic order, a distortion strains the crystal by up to 0.3%, which is averaged out in the structure that is given.", "With an open 4f shell on Yb, the crystal may really have a gap: in our tests r²SCAN left none in NaYbS₂, to which HSE06 gave 2.2 eV."]}, "run_times": {"this_property": ["Our DFT code, r²SCAN single point with density of states (14 atoms, 7×7×7 k-mesh, 12×12×12 k-mesh for the density of states, spin-polarised): 4.1 min on 16 vCPUs (AMD EPYC)."]}}